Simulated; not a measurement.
{"formula": "Nb2WFe5B2", "space_group": "P4/mbm", "property": "orbital make-up of the electronic states", "method": {"name": "r²SCAN, with Löwdin's projections of the states", "program": "our DFT code", "known_error": "In our tests on 61 crystals, our DFT code and VASP agreed within 0.05 eV on a centre and 1 point on a share nine times in ten, but another choice of orbitals often changes a share by 10 to 60% of itself, and typically moves a centre by 0.1 eV, or by 0.3 for an early metal's d and 0.7 for a metal's p."}, "notes": ["Our DFT code projects the states on free atoms' orbitals, made orthogonal by Löwdin's method, and our own script averages over energy, so counts and shares are approximate.", "A shell's centre is the mean energy of the middle 80% of its filled states, over all its element's atoms, and its marks are the means around their 10% and 90% points. Its count includes its share of the bonds, so a formally empty shell has one too.", "Energies are from the Fermi level, and states are counted down to −12 eV, or −17 for Nb 4d, W 5d and B 2p. A shell may have gaps between its marks, so its centre is a mean and needn't be a level. Weight in a distant band can pull a mark far out, and the centre too.", "Densities of states are of both spins, and are converged to about 5%, except beside narrow peaks and in dips. Those at the Fermi level are averaged over about 0.1 eV, so beside a steep edge they take in its tail.", "The rest of the states lies in shells that aren't named, such as most elements' outer s, or in no orbital, as between the atoms. Most metals' empty p shells aren't projected on, so their neighbours' counts and shares take in part of that weight.", "These states are calculated without spin–orbit coupling, which would split W 5d.", "The remaining notes are on the crystal's structure and ground state.", "r²SCAN puts the magnetic metals Cr, Fe and Co too low in energy beside many of their compounds, so one that has been made can seem unstable, most of all where that element is among its competing phases.", "r²SCAN can give a metal moments that are too large, or that the real one lacks, and can choose the wrong order."], "caution": "The crystal's structure or ground state is in some doubt; see the notes after the results.", "values": {"filled_shells": {"Nb 4d": {"electrons_per_atom": 4.2, "centre_eV": -2.97, "lower_mark_eV": -5.9, "upper_mark_eV": -0.9}, "W 5d": {"electrons_per_atom": 4.9, "centre_eV": -3.3, "lower_mark_eV": -5.2, "upper_mark_eV": -1.4}, "Fe 3d": {"electrons_per_atom": 6.8, "centre_eV": -2.39, "lower_mark_eV": -4.6, "upper_mark_eV": -0.7}, "B 2p": {"electrons_per_atom": 2.7, "centre_eV": -4.24, "lower_mark_eV": -6.5, "upper_mark_eV": -1.6}}, "states_at_the_fermi_level_per_eV_per_atom": 0.49, "mean_states_per_eV_per_atom_in_ranges_from_the_fermi_level": {"−1.5 to 0 eV": 0.93, "−0.3 to 0 eV": 0.45, "0 to 0.3 eV": 0.59, "0 to 1.5 eV": 0.7}, "shares_at_the_fermi_level_percent": {"Fe 3d": 55, "Nb 4d": 24, "W 5d": 8, "B 2p": 6, "the rest": 9}, "states_at_the_fermi_level_per_eV_per_atom_of_its_element": {"Nb 4d": 0.58, "W 5d": 0.37, "Fe 3d": 0.54, "B 2p": 0.14}}, "structure": {"cell": {"a": 8.677, "c": 3.019}, "sites": [["Nb", "4g", 0.1755, 0.6755, 0], ["W", "2a", 0, 0, 0], ["Fe", "2c", 0, 0.5, 0.5], ["Fe", "8j", 0.0683, 0.2197, 0.5], ["B", "4g", 0.3816, 0.8816, 0]], "relaxed_in": "r²SCAN", "starting_structure": "a calculated one from the Alexandria database"}, "ground_state": {"method": "r²SCAN", "program": "our DFT code", "energy_above_hull_meV_per_atom": 186, "magnetic_order": "antiferromagnetic", "kind_of_order_is_decided_in_this_method": false}, "notes_on_the_results": {"notes": ["Within 1.5 eV of the Fermi level the density of states, per eV and atom and averaged over about 0.1 eV, is highest (1.35) at −1.45 eV. Within 1.5 eV of the Fermi level it is lowest (0.45) at −0.15 eV.", "The remaining notes are on the crystal's structure and ground state.", "The magnetic order is undecided, since the lowest states are too close to rank with confidence.", "In its magnetic order, a distortion strains the crystal by up to 0.3% and shifts atoms by up to 0.01 Å, which is averaged out in the structure that is given."]}, "run_times": {"this_property": ["Our DFT code, r²SCAN single point with density of states (40 atoms, 108 k-points, 792-point k-mesh for the density of states, spin-polarised): 10 min on 16 vCPUs (AMD EPYC)."]}}